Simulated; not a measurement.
{"formula": "Li3AgPu2Se6", "space_group": "C2/m", "property": "electric field gradients and quadrupole couplings", "method": {"name": "r²SCAN", "program": "dft", "known_error": "In our tests on 74 crystals, none a known magnet or with a U, 83 quadrupole couplings lay typically 10% from the measured ones, but small ones can be far off, and in four salts with nearly degenerate d orbitals Fe's Mössbauer splittings were mostly 1.6 to 3 times too large."}, "notes": ["The gradients are for atoms at rest. Vzz is the tensor's principal value of largest size. A coupling is the size of eQVzz/h, for the isotope's tabulated quadrupole moment Q (Stone, IAEA, INDC(NDS)-0833, 2021). A site's number counts its element's sites in the structure's order.", "Spin–orbit coupling is left out, which can move the gradients at and beside Pu. In our tests it moved some heavy elements' by next to nothing, and Bi's in Bi₂Se₃ by over half.", "The gradients are those of the magnetic state, whose order, uneven filling of the orbitals or slight distortion can give a site a gradient or an asymmetry that the structure's symmetry forbids. Where it makes a site's atoms differ, the largest is given. An NQR line leaves out the hyperfine field of that order, which would split it.", "The remaining notes are on the crystal's structure and ground state.", "A partly filled 5f shell has several states in r²SCAN, and a calculation can end in one that is up to 0.1 eV per atom above the lowest, with another gap and another ranking of the magnetic orders.", "r²SCAN puts the filled 5f levels of plutonium too high and the empty ones too low, so the real gap may be much wider than r²SCAN's.", "r²SCAN can choose the wrong magnetic order, or give one to a crystal that really has none."], "caution": "Some of these results are doubtful; see the notes after them.", "values": {"sites": {"Li1": {"Vzz_1e21_V_per_m2": -0.064, "asymmetry": 0.21, "Vzz_axis": "towards a neighbouring Se", "isotope": "7Li", "quadrupole_coupling_size_MHz": 0.062, "highest_NQR_line_MHz": 0.031}, "Li2": {"Vzz_1e21_V_per_m2": 0.023, "asymmetry": 0.13, "Vzz_axis": "towards a neighbouring Se", "isotope": "7Li", "quadrupole_coupling_size_MHz": 0.022, "highest_NQR_line_MHz": 0.011}, "Ag": {"Vzz_1e21_V_per_m2": 1.11, "asymmetry": 0.4}, "Pu": {"Vzz_1e21_V_per_m2": null}, "Se1": {"Vzz_1e21_V_per_m2": 4.16, "asymmetry": 1.0}, "Se2": {"Vzz_1e21_V_per_m2": 6.57, "asymmetry": 0.16}}}, "structure": {"cell": {"a": 6.962, "b": 12.21, "c": 6.872, "beta": 110.17}, "sites": [["Li", "2a", 0, 0, 0], ["Li", "4g", 0, 0.3362, 0], ["Ag", "2d", 0, 0.5, 0.5], ["Pu", "4h", 0, 0.1659, 0.5], ["Se", "4i", 0.241, 0, 0.7592], ["Se", "8j", 0.2459, 0.1713, 0.249]], "relaxed_in": "r²SCAN", "starting_structure": "a calculated one from the Alexandria database"}, "ground_state": {"method": "r²SCAN", "program": "dft", "energy_above_hull_meV_per_atom": 26, "magnetic_order": "antiferromagnetic"}, "notes_on_the_results": {"notes": ["In 10²¹ V/m², Vzz comes out as −9.87 (asymmetry 0.51) at Pu. That isn't given as a value, since the f shell may be partly filled, and this calculation can't be relied on for which of its orbitals are filled.", "Where the asymmetry is near 1, Vzz's sign and axis say little.", "The remaining notes are on the crystal's structure and ground state.", "The ground state's moments on plutonium are the spins alone, without the orbital moments that spin–orbit coupling brings. The real moments on plutonium, and their order, may be quite different, or they may vanish.", "The ground state's band edges weren't searched for again with spin–orbit coupling, so its gap with that may be too wide."]}, "run_times": {"this_property": ["r²SCAN single point with electric field gradients (24 atoms, 80 k-points, spin-polarised): 1.9 min on 16 vCPUs (Intel Xeon)."]}}